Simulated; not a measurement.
{"formula": "Ca2FeReO6", "space_group": "P2_1/c", "property": "magnetic ground state among collinear orders", "method": {"name": "r²SCAN", "program": "dft", "known_error": "On oxides and halides that come out as metals without a U in our tests, it told rightly whether a magnet has a net moment or is an antiferromagnet in 25 of 44, and gave moments to 32 of 38 that have no magnetic order. Its competing phases and elements may have used any of our builds. Put on one zero, their energies agreed within 0.13 meV per atom in nine of ten, but about one magnetic run in fifty ended in another state."}, "notes": ["The moments are spins alone, and a site's is that within a sphere whose radius is about 0.4 of its atom's shortest bond. That holds only a third to three quarters of a 4d or 5d ion's spin.", "A label such as O1 counts that element's sites, in the structure's order.", "The values with spin–orbit coupling rest on a further run, with no atom moved and the spins started along c. All the others leave it out.", "Without a U, r²SCAN can turn an insulating oxide or halide with moments into a metal.", "The magnetic orders were compared without spin–orbit coupling, which is strong on Re, and can change which is lowest.", "r²SCAN can give a metal moments that are too large, or that the real one lacks, and can choose the wrong order."], "caution": "Some of these results are doubtful; see the notes after them.", "values": {"magnetic_order": "ferrimagnetic", "kind_of_order_is_decided_in_this_method": true, "net_moment_μB_per_formula_unit": 3.0, "magnetisation_T": 0.31, "site_moments_μB": {"Fe": 3.73, "Re": -0.7, "O1": 0.04, "O2": 0.05, "O3": 0.06}, "spin_polarisation_at_fermi_level_percent": -100, "whole_band_gap_of_the_insulating_spin_eV": 2.32, "with_spin_orbit": {"sizes_of_spin_moments_μB": {"Fe": 3.73, "Re": 0.68}, "net_spin_moment_μB_per_formula_unit": 3.05}, "without_it_on_the_same_k_points": {"sizes_of_spin_moments_μB": {"Fe": 3.73, "Re": 0.7}, "net_spin_moment_μB_per_formula_unit": 3.0}, "list_of_orders": [{"order": "parallel spins on Fe with Re opposed", "energy_meV_per_magnetic_atom": 0}, {"order": "spins opposed in none of the Fe–Fe pairs at 5.37 Å, half at 5.44 Å and none at 5.55 Å", "energy_meV_per_magnetic_atom": 37}, {"order": "spins opposed in all of the Fe–Fe pairs at 5.37 Å, half at 5.44 Å and none at 5.55 Å", "energy_meV_per_magnetic_atom": 67}, {"order": "spins opposed in none of the Fe–Fe pairs at 5.37 Å, half at 5.44 Å and all at 5.55 Å", "energy_meV_per_magnetic_atom": 69}]}, "measured": ["The measured magnetic order is ferrimagnetic, with Fe and Re moments opposed, at 2 K, by neutron diffraction, on a powder (Westerburg et al., arXiv:cond-mat/0004275, 2000).", "The measured ordered moment of its Fe atoms is 4 ± 0.2 μB, in one of two coexisting monoclinic phases, at 2 K, by neutron diffraction, on a powder (Westerburg et al., arXiv:cond-mat/0004275, 2000).", "A real order can be non-collinear, or repeat over a longer distance than any of the few arrangements that are calculated.", "An ordered moment that is measured by neutrons includes the orbital part, and in an antiferromagnet is lowered by zero-point fluctuations of the spins, while a calculated one is the spin within a sphere.", "Measured: ordered moment 4.2 μB (monoclinic double perovskite, low-temperature phase 2, for Fe, 2 K, neutron powder diffraction).", "Measured: ordered moment -0.81 μB (monoclinic double perovskite, low-temperature phase 1, for Re, 2 K, neutron powder diffraction).", "Measured: ordered moment 4 μB (monoclinic double perovskite, low-temperature phase 1, for Fe, 2 K, neutron powder diffraction).", "Measured: saturation moment per atom 0.22 μB (double perovskite, 4.2 K, at 5 T).", "Measured: saturation moment per atom 0.24 μB (double perovskite).", "Measured: saturation moment per atom 0.312 μB (polycrystal, 4 K, extraction magnetometry at 30 T)."], "structure": {"cell": {"a": 5.372, "b": 5.546, "c": 9.341, "beta": 124.94}, "sites": [["Ca", "4e", 0.2363, 0.0519, 0.7489], ["Fe", "2a", 0, 0, 0], ["Re", "2d", 0.5, 0, 0.5], ["O", "4e", 0.1646, 0.1995, 0.4558], ["O", "4e", 0.2572, 0.7103, 0.4537], ["O", "4e", 0.3413, 0.0252, 0.2558]], "relaxed_in": "r²SCAN", "starting_structure": "a calculated one from the Materials Project"}, "ground_state": {"method": "r²SCAN", "program": "dft", "energy_above_hull_meV_per_atom": 0}, "notes_on_the_results": {"notes": ["By their coarse meshes of k-points, the list's energies can be several meV off.", "The polarisation is averaged over about 0.1 eV, and is negative since it favours the minority spin.", "Spins are opposed in all of the Fe–Re pairs at 3.83 Å and in all at 3.86 Å. The pairs that O bridges at over 140° are Fe–O–Re at 3.83 Å (152°) and 3.86 Å (151°), all opposed.", "This is the lowest state found from 19 collinear starts. The list's distances and energies, per Fe or Re atom, are from rougher runs with fewer k-points, on the structure relaxed from parallel spins. With the two compared states relaxed and with the full k-points, the best other state of short period whose large spins aren't parallel (spins opposed in all of the pairs at 5.37 Å, half at 5.44 Å and none at 5.55 Å) lies 82 meV per Fe or Re atom higher. An order that turns over less often, as with two layers up and two down, or unevenly, as with one spin in four, lies closer to parallel spins, at +29 meV per Fe or Re atom with the full k-points, but isn't counted as the best other state. At least one more order whose period is longer than the shortest in its direction lies closer too, and isn't counted either. The list leaves out further states, from +94 up.", "It is a half-metal, with its gap in the majority spin."]}}